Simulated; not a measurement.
{"formula": "SrAg2ZrCl8", "space_group": "P-1", "property": "electric field gradients and quadrupole couplings", "method": {"name": "r²SCAN+rVV10", "program": "dft", "known_error": "In our tests on 74 crystals, 83 quadrupole couplings of various elements lay typically 10% from the measured ones, and within 25% four times in five, though small ones can be far off."}, "notes": ["The gradients are for atoms at rest. Vzz is the tensor's principal value of largest size. A coupling is the size of eQVzz/h, for the isotope's tabulated quadrupole moment Q (Stone, IAEA, INDC(NDS)-0833, 2021). A site's number counts its element's sites in the structure's order.", "The remaining notes are on the crystal's structure and ground state.", "r²SCAN+rVV10 puts Cu's and Ag's filled d levels too high, so such a compound's gap is typically 1 to 2 eV too narrow, and can close."], "caution": "Some of these results are doubtful; see the notes after them.", "structure": {"cell": {"a": 6.45, "b": 6.357, "c": 8.311, "alpha": 69.39, "beta": 87.93, "gamma": 78.91}, "sites": [["Ag", "2i", 0.4913, 0.2795, 0.2088], ["Sr", "1a", 0, 0, 0], ["Zr", "1b", 0, 0, 0.5], ["Cl", "2i", 0.063, 0.2823, 0.21], ["Cl", "2i", 0.1326, 0.224, 0.6495], ["Cl", "2i", 0.3567, 0.7806, 0.4997], ["Cl", "2i", 0.4159, 0.74, 0.0827]], "relaxed_in": "r²SCAN+rVV10", "starting_structure": "a calculated one from the Alexandria database"}, "values": {"sites": {"Ag": {"Vzz_1e21_V_per_m2": -7.69, "asymmetry": 0.56}, "Sr": {"Vzz_1e21_V_per_m2": 6.65, "asymmetry": 0.86, "isotope": "87Sr", "quadrupole_coupling_size_MHz": 49.0, "highest_NQR_line_MHz": 7.65}, "Zr": {"Vzz_1e21_V_per_m2": 5.63, "asymmetry": 0.58, "isotope": "91Zr", "quadrupole_coupling_size_MHz": 24.0, "highest_NQR_line_MHz": 6.79}, "Cl1": {"Vzz_1e21_V_per_m2": 4.62, "asymmetry": 0.73, "Vzz_axis": "towards a neighbouring Zr", "isotope": "35Cl", "quadrupole_coupling_size_MHz": 9.13, "highest_NQR_line_MHz": 4.95}, "Cl2": {"Vzz_1e21_V_per_m2": 4.97, "asymmetry": 0.98, "isotope": "35Cl", "quadrupole_coupling_size_MHz": 9.81, "highest_NQR_line_MHz": 5.64}, "Cl3": {"Vzz_1e21_V_per_m2": -5.71, "asymmetry": 0.85, "Vzz_axis": "at 88° to its shortest bond (to Zr)", "isotope": "35Cl", "quadrupole_coupling_size_MHz": 11.3, "highest_NQR_line_MHz": 6.29}, "Cl4": {"Vzz_1e21_V_per_m2": -4.9, "asymmetry": 0.88, "Vzz_axis": "at 86° to its shortest bond (to Ag)", "isotope": "35Cl", "quadrupole_coupling_size_MHz": 9.67, "highest_NQR_line_MHz": 5.43}}}, "ground_state": {"method": "r²SCAN+rVV10", "program": "dft", "energy_above_hull_meV_per_atom": 54, "magnetic_order": "none"}, "notes_on_the_results": {"notes": ["By Löwdin's projections, Cl2's p orbital along the axis of Vzz holds 1.74 electrons, and the two across it 1.84 each on average; Cl3's p orbital along the axis of Vzz holds 1.87 electrons, and the two across it 1.78 each on average; Cl4's p orbital along the axis of Vzz holds 1.90 electrons, and the two across it 1.83 each on average. These counts move charge from anions to cations, so they compare only between sites with like neighbours, and to about 0.03 electron. In our tests an imbalance of under 0.2 electron followed the gradient poorly.", "Where the asymmetry is near 1, Vzz's sign and axis say little.", "The remaining notes are on the crystal's structure and ground state.", "The crystal's relaxation moved far from the starting structure."]}, "run_times": {"this_property": ["r²SCAN+rVV10 single point with electric field gradients (12 atoms, 144 k-points): 14 s on 16 vCPUs (Intel Xeon).", "r²SCAN+rVV10 single point (12 atoms, 144 k-points): 16 s on 16 vCPUs (Intel Xeon).", "Together these used 8.0 vCPU-minutes."]}}